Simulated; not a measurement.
{"formula": "Ba5Sb2AsO", "space_group": "Cmc2_1", "property": "magnetic ground state among collinear orders", "method": {"name": "r²SCAN+rVV10", "program": "dft", "known_error": "On insulators without a U in our tests, it told rightly whether a magnet has a net moment or is an antiferromagnet in 124 of 135, missed measured ordered moments by 0.4 μB on average, and gave an order to 9 of 22 that really have none. Its competing phases and elements may have used any of our builds. Put on one zero, their energies agreed within 0.13 meV per atom in nine of ten, but about one magnetic run in fifty ended in another state."}, "notes": ["The moments are spins alone, and a site's is that within a sphere whose radius is about 0.4 of its atom's shortest bond.", "A label such as Sb1 counts that element's sites, in the structure's order.", "The values with spin–orbit coupling rest on a further run, with no atom moved and the spins started along c. All the others leave it out."], "caution": "Some of these results are doubtful; see the notes after them.", "structure": {"cell": {"a": 5.092, "b": 19.444, "c": 12.717}, "sites": [["Ba", "4a", 0, 0.0465, 0], ["Ba", "4a", 0, 0.1385, 0.2817], ["Ba", "4a", 0, 0.142, 0.6629], ["Ba", "4a", 0, 0.2396, 0.9478], ["Ba", "4a", 0, 0.4976, 0.2319], ["Sb", "4a", 0, 0.3262, 0.6031], ["Sb", "4a", 0, 0.4143, 0.9763], ["As", "4a", 0, 0.3425, 0.3431], ["O", "4a", 0, -0.0149, 0.6953]], "relaxed_in": "r²SCAN+rVV10", "starting_structure": "a calculated one from the Alexandria database"}, "values": {"magnetic_order": "antiferromagnetic", "kind_of_order_is_decided_in_this_method": true, "net_moment_μB_per_formula_unit": 0.0, "site_moments_μB": {"Sb1": [0.16, -0.16], "As": [0.25, -0.25]}, "with_spin_orbit": {"sizes_of_spin_moments_μB": {"Sb": {"from": 0.01, "to": 0.16}, "As": 0.24}}, "without_it_on_the_same_k_points": {"sizes_of_spin_moments_μB": {"Sb": {"from": 0.01, "to": 0.16}, "As": 0.25}}, "list_of_orders": [{"order": "the ground state's order (spins opposed in all of the Sb1–Sb1 pairs at 5.09 Å, half of the As–Sb1 pairs at 5.15 Å and all at 7.13 Å)", "energy_meV_per_magnetic_atom": -5.5}, {"order": "spins opposed in none of the Sb1–Sb1 pairs at 5.09 Å, all of the As–Sb1 pairs at 5.15 Å and all at 7.13 Å", "energy_meV_per_magnetic_atom": -5.1}, {"order": "spins opposed in all of the Sb1–Sb1 pairs at 5.09 Å, half of the As–Sb1 pairs at 5.15 Å and none at 7.13 Å", "energy_meV_per_magnetic_atom": -4.5}, {"order": "parallel spins", "energy_meV_per_magnetic_atom": 0}]}, "ground_state": {"method": "r²SCAN+rVV10", "program": "dft", "energy_above_hull_meV_per_atom": 78}, "notes_on_the_results": {"notes": ["By their coarse meshes of k-points, the list's energies can be several meV off.", "The crystal's relaxation moved far from the starting structure.", "Spins are parallel out to 3.32 Å, and opposed in all of the As–As pairs at 5.09 Å and in all of the Sb1–Sb1 pairs at 5.09 Å. The spins form (110) layers 1.6 to 3.3 Å apart, two up and two down.", "This is the lowest state found from 19 collinear starts. The list's distances and energies, per magnetic atom, are from rougher runs with fewer k-points, on the structure relaxed from parallel spins. With the full k-points, and relaxed only where that promised a gain, this state lies 5.4 meV per magnetic atom below parallel spins. Relaxing this order promised next to no gain, so its structure is the one to which the parallel start relaxed. The list leaves out further states, from −3.8 up. In the list, the state at 0 is a metal. The atoms that count as magnetic here are half of the Sb and all of the As.", "In r²SCAN+rVV10, a gap as narrow as this crystal's is often half the real one, or less."]}}